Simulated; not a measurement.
{"formula": "Tl2HgSnSe4", "space_group": "I-42m", "property": "dielectric response", "method": {"name": "r²SCAN perturbation theory for the field, and r²SCAN+rVV10 finite displacements for the vibrations, at 0 K", "program": "dft", "known_error": "In our tests against measurements, in r²SCAN, electronic permittivities of main-group and closed-shell compounds were typically 4% too high (65 crystals), and static ones from 20 to 40 were 16% off (20, mostly measured at room temperature)."}, "notes": ["In our tests on crystals that have gaps under 1.5 eV and no Pb or Bi, the electronic permittivity was up to 40% off.", "The indices and the reflectance, at normal incidence, hold well below the gap and above the vibrations, and the polarisability is by Clausius and Mossotti's relation. A single permittivity is a mean over directions, and the single index and the reflectance follow from the mean electronic permittivity. The principal indices are listed lowest first, and the birefringence is their spread.", "Tensors have x along a and y in the plane of a and b, and a Born tensor is that of the atom at its site's listed position, with a row for each direction of the field.", "The listed frequencies are harmonic, at Γ and transverse, with each degenerate set given once. Stability away from Γ wasn't calculated.", "The static permittivity is for a cell that keeps its shape, so it leaves out any part from a piezoelectric strain.", "The values leave out spin–orbit coupling.", "The remaining notes are on the crystal's structure and ground state.", "Without spin–orbit coupling, a narrow gap in r²SCAN+rVV10 of a compound of Sb, Te, Hg or Tl can be too wide as well as too narrow."], "caution": "Some of these results are doubtful; see the notes after them.", "values": {"static_permittivity": 26.7, "electronic_permittivity": 9.26, "ionic_permittivity": 17.5, "refractive_index": 3.04, "principal_refractive_indices": [2.964, 2.964, 3.197], "birefringence": 0.233, "reflectance_below_the_gap": 0.255, "electronic_polarisability_Å3_per_formula_unit": 39.1, "static_permittivity_tensor": [[22.1, 0, 0], [0, 22.1, 0], [0, 0, 36.0]], "electronic_permittivity_tensor": [[8.78, 0, 0], [0, 8.78, 0], [0, 0, 10.2]], "born_charges_e": [{"site": "Tl", "mean": 2.34, "tensor": [[2.81, 0, 0], [0, 2.19, 0], [0, 0, 2.01]]}, {"site": "Hg", "mean": 2.58, "tensor": [[2.04, 0, 0], [0, 2.04, 0], [0, 0, 3.67]]}, {"site": "Sn", "mean": 2.99, "tensor": [[2.4, 0, 0], [0, 2.4, 0], [0, 0, 4.18]]}, {"site": "Se", "mean": -2.56, "tensor": [[-2.36, -0.05, -0.25], [-0.05, -2.36, -0.25], [0.13, 0.13, -2.97]]}], "infrared_active_frequencies_cm-1": [25, 28, 30, 54, 96, 98, 114, 140, 221, 237], "permittivity_that_each_adds": [6.47, 0.64, 0.06, 4.92, 2.54, 0.29, 0.32, 1.62, 0.38, 0.23], "other_optical_frequencies_cm-1": [38, 84, 98, 142, 187], "highest_polar_longitudinal_frequency_cm-1": 248}, "structure": {"cell": {"a": 8.029, "c": 6.931}, "sites": [["Tl", "4c", 0, 0.5, 0], ["Hg", "2a", 0, 0, 0], ["Sn", "2b", 0, 0, 0.5], ["Se", "8i", 0.1749, 0.1749, 0.2681]], "relaxed_in": "r²SCAN+rVV10", "starting_structure": "a calculated one from the Materials Project"}, "ground_state": {"method": "r²SCAN+rVV10", "program": "dft", "energy_above_hull_meV_per_atom": 0, "magnetic_order": "none"}, "notes_on_the_results": {"notes": ["The least direct gap is only 0.94 eV in r²SCAN+rVV10, whose gaps are usually too narrow, so the electronic permittivity and the figures that grow with it may be too large. In our tests r²SCAN's ε∞ was 7% above measurement in GaAs, but 29% in Cu₂O, whose band edge has d states.", "Of the 17.5 that the ions add to the mean permittivity, 6.47 comes from the vibration at 25 cm⁻¹ (kinetic energy 61% Tl, 18% Se and 13% Hg), 4.92 from that at 54 cm⁻¹ (52% Tl, 26% Se and 21% Sn) and 2.54 from that at 96 cm⁻¹ (83% Se and 14% Sn). The polar vibrations' mean frequency, weighted by what each adds and taken over inverse squares, is 36 cm⁻¹.", "The lowest optical vibration's kinetic energy is 61% Tl, 18% Se and 13% Hg, and the highest one's 54% Se and 43% Sn."]}, "run_times": {"this_property": ["r²SCAN+rVV10 finite-difference Γ-point phonons with their ground state, 2 runs (8 atoms): 47 s (5×5×5 k-mesh) and 1.9 min (360 k-points) on 16 vCPUs (AMD EPYC).", "r²SCAN DFPT permittivity and Born charges with their ground state (8 atoms, 5×5×5 k-mesh, 7×7×7 k-mesh for the density and further k-points of its own for the field's response): 2.6 min on 4 vCPUs (Intel Xeon 6975P-C).", "Together these used 53 vCPU-minutes."]}}